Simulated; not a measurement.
{"formula": "AgBr", "space_group": "Fm-3m", "property": "relaxed structure and ground state", "method": {"name": "vdW-DF3-opt2", "program": "VASP 6.6.1", "in_general": "The crystal is relaxed with density functional theory in VASP, a plane-wave PAW code, using vdW-DF3-opt2, a nonlocal van der Waals functional, with spin. DFT starts from a learned potential's guess (PET-MAD or PET-OMat) where that lies near the starting structure, and from the starting structure too where the guess goes far. A few collinear magnetic orders are tried wherever a moment survives, and the relaxation keeps the starting symmetry unless such an order lowers it. All this is at 0 K, for perfectly ordered crystals, without zero-point energy, spin–orbit coupling or a Hubbard U. VASP gives the energies, forces and stresses, and our own optimiser moves the atoms and the cell, with the stress corrected for the finite cutoff."}, "structure": {"cell": {"a": 5.743}, "sites": [["Ag", "4a", 0, 0, 0], ["Br", "4b", 0.5, 0.5, 0.5]], "relaxed_in": "vdW-DF3-opt2", "starting_structure": "a measured one from the Crystallography Open Database", "before_relaxation": {"space_group": "Fm-3m", "cell": {"a": 5.772}, "sites": [["Ag", "4a", 0, 0, 0], ["Br", "4b", 0.5, 0.5, 0.5]]}}, "values": {"volume_Å3_per_atom": 23.67, "density_g_per_cm3": 6.59, "formation_energy_eV_per_atom": -0.309, "band_gap_eV": 0.54, "least_direct_gap_eV": 2.44, "magnetic_order": "none"}, "measured": ["Measured at an unlisted temperature: a = 5.772 Å (Hull and Keen, Physical Review B, 1999; COD 9011682). The relaxed volume is 1.5% smaller."], "notes_on_the_results": {"notes": ["Relaxed AgBr: space group Fm-3m, 2 atoms in the primitive cell, 23.67 Å³ per atom, 6.59 g/cm³", "Neighbours: Ag has 6 Br at 2.87 Å [AgBr₆ octahedron]. Br has 6 Ag at 2.87 Å.", "Formation energy: −0.309 eV per atom, from fcc Ag (space group Fm-3m) and solid Br₂ (space group Cmce).", "Magnetism: no moments. No lower state came from starting with parallel or opposed spins.", "Band gap (vdW-DF3-opt2): 0.54 eV, indirect, from L to Γ. The least direct gap is 2.44 eV, at Γ."]}, "run_times": {"this_calculation": ["VASP, vdW-DF3-opt2 single point, 5 runs: from 9 s (2 atoms, 6×6×6 k-mesh, light settings) to 25 s (4 atoms, 108 k-points, spin-polarised, light settings) on 16 vCPUs (AMD EPYC), summing to 75 s.", "The learned potential PET-OMat, finite-difference Hessian to precondition DFT's relaxation (2 atoms): 10 s on 4 vCPUs (AMD EPYC).", "VASP, vdW-DF3-opt2 relaxation (2 atoms, 6×6×6 k-mesh, 3 steps): 32 s on 16 vCPUs (Intel Xeon).", "VASP, vdW-DF3-opt2 single point with band energies (2 atoms, 432 k-points, bands at 109 k-points): 36 s on 16 vCPUs (Intel Xeon).", "Together these used 39 vCPU-minutes."]}}